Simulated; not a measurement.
{"material": "amorphous As₂₈Ge₂₅Se₄₇", "family": "selector and phase-change alloys", "design": {"base": "Se", "second": "Ge", "second_percent": 25, "third": "As", "third_percent": 28, "fourth": null, "fourth_percent": 0}, "nominal_atomic_percent": {"As": 28.0, "Ge": 25.0, "Se": 47.0}, "method": "One cell of this glass, which learned potentials quenched from the melt and DFT then relaxed. One cell's values scatter about the glass's. The melts were cooled under a load, which was chosen to bring six trial glasses near their measured densities. So fast a quench leaves more disorder than a real glass has, and the composition may really crystallise or unmix. VASP then calculated the cells in r²SCAN+rVV10 at one k-point, without spin. A cell counts as relaxed if no force is over 0.15 eV/Å. A learned potential proposes how the ions follow a strain or a field, and directions in which it slides are pinned. That can leave one cell's modulus a fifth too high. The moduli are Voigt's averages, an upper bound. Neighbours are counted within 0.4 Å of the sum of their covalent radii but not across four-membered rings, and their means are over the atoms. The mean bond length averages each kind of bond's median. The formation energy is from the elements' crystals and molecules, whose runs had their own cutoff and k-meshes, with no correction. The electrons' responses are plain r²SCAN's. The spectrum is of independent electrons on a finer mesh, with the empty bands raised by HSE06's shift. Tauc's line is fitted where α is 100,000 to 400,000 per cm. The index is at 1550 nm, from that spectrum alone. The index leaves out the defects' absorption, below the Tauc gap or under 0.25 eV in r²SCAN. A nearly gapless cell's index can be a fifth from the others'.", "check_against_measurements": {"summary": "Against measurements on chalcogenide films and glasses, this method's mean error, and its root-mean-square error in a change, were: density 3% low and 4% (32 cases, and 1 with no value); Young's modulus 14% low and 20% (32 cases); index 7% high and 11% (18 cases); dielectric constant κ 4% high and 24% (8 cases, and 2 with no value); Tauc gap 22% low and 29% (27 cases). Over amorphous materials of all sorts, they were 1% high and 2% for 50 bond lengths, and 1% high and 13% for 53 coordination numbers. Between like materials the Tauc gap did no better than predicting no change. There were too few cases to judge dielectric constant κ. No formation energy or thermal conductivity was compared.", "properties": {"density": {"bar": "met", "least_change_taken_as_resolved": "10%"}, "Young's modulus": {"bar": "missed, with an error in a change of 20%, against a bar of 13% and 44% for predicting no change", "least_change_taken_as_resolved": "22%"}, "refractive index": {"bar": "missed, with an error in a change of 11%, against a bar of 3.5% and 22% for predicting no change", "least_change_taken_as_resolved": "13%"}, "mean bond length": {"bar": "missed, with an error in a change of 2.7% among films, against a bar of 2% and 22% for predicting no change", "least_change_taken_as_resolved": "4%"}, "mean coordination number": {"bar": "missed, with an error in a change of 13% (15% among films), against a bar of 10% and 69% for predicting no change", "least_change_taken_as_resolved": "17%"}}, "failed": {"Tauc gap, between like materials": "an error in a change of 29%, against a bar of 9% and 24% for predicting no change"}}, "atoms_in_the_cell": {"As": 28, "Ge": 25, "Se": 47}, "density_g_per_cm3": 4.565, "youngs_modulus_gpa": 22.065, "mean_coordination": 2.78, "mean_bond_length_angstrom": 2.427, "formation_energy_ev_per_atom": -0.092, "static_dielectric_constant": 12.866, "refractive_index": 3.077, "tauc_gap_ev": 1.175, "bulk_modulus_gpa": 16.813, "shear_modulus_gpa": 8.611, "electronic_dielectric_constant": 8.764, "hse06_gap_between_levels_at_gamma_ev": 1.191, "failures": [], "structure_from_the_learned_potential": {"cubic_cell_side_angstrom": 14.039, "positions_angstrom": {"As": [[7.822, 4.187, 12.957], [11.99, 9.303, 4.923], [8.611, 8.383, 11.251], [0.856, 7.312, 5.545], [0.163, 12.508, 0.037], [12.106, 1.032, 7.601], [13.442, 8.605, 1.188], [2.672, 9.836, 3.505], [9.668, 14.02, 5.409], [9.088, 2.306, 6.075], [2.303, 0.73, 8.592], [10.309, 11.087, 4.342], [9.711, 3.697, 2.16], [1.979, 7.442, 3.315], [7.486, 13.13, 4.676], [3.707, 13.659, 3.938], [12.927, 14.023, 9.695], [1.545, 0.383, 3.02], [0.628, 1.385, 5.108], [8.08, 5.551, 2.58], [1.192, 12.758, 7.616], [2.856, 2.383, 2.319], [7.57, 6.373, 10.322], [0.43, 1.918, 9.703], [4.389, 7.131, 6.066], [4.909, 10.654, 12.036], [13.447, 13.538, 6.113], [4.258, 6.485, 3.657]], "Ge": [[7.762, 11.444, 7.327], [7.07, 7.469, 8.21], [12.968, 8.442, 9.568], [2.096, 6.673, 9.209], [6.76, 9.848, 10.628], [10.397, 12.113, 12.072], [9.412, 3.542, 11.152], [13.276, 11.01, 1.833], [2.102, 10.481, 11.982], [7.177, 0.011, 10.857], [8.224, 2.564, 3.764], [5.864, 12.342, 13.559], [12.349, 9.356, 13.158], [11.108, 8.864, 7.16], [4.707, 9.692, 1.846], [3.272, 1.051, 12.068], [10.421, 7.977, 3.593], [4.44, 8.735, 13.567], [6.034, 0.39, 6.189], [7.996, 8.012, 13.747], [3.075, 4.694, 11.414], [13.89, 4.226, 3.304], [11.469, 1.093, 11.35], [1.558, 3.3, 0.464], [3.081, 12.522, 6.055]], "Se": [[5.483, 9.189, 8.655], [13.497, 11.181, 12.104], [8.906, 9.676, 2.969], [12.751, 2.223, 3.917], [4.907, 0.552, 13.726], [11.726, 3.427, 11.726], [6.116, 11.584, 1.774], [12.13, 6.87, 7.99], [11.524, 7.221, 1.612], [5.886, 8.312, 3.407], [8.621, 2.468, 0.411], [3.484, 10.17, 5.723], [4.195, 2.756, 10.659], [1.257, 8.882, 9.18], [2.151, 4.077, 3.859], [13.603, 4.517, 0.967], [9.424, 6.057, 4.557], [7.963, 11.78, 9.799], [11.6, 12.392, 2.792], [6.413, 4.107, 3.562], [9.865, 12.828, 7.465], [0.89, 5.067, 10.459], [2.72, 13.369, 10.548], [2.205, 8.232, 13.082], [7.437, 0.53, 2.776], [13.502, 3.01, 7.781], [3.232, 4.82, 13.76], [8.694, 8.925, 6.994], [9.313, 1.278, 10.14], [4.908, 12.895, 7.604], [5.782, 6.833, 13.482], [12.31, 7.518, 11.636], [8.082, 13.172, 13.016], [6.268, 5.837, 6.663], [4.333, 1.613, 5.106], [11.901, 10.42, 8.799], [9.342, 5.095, 9.352], [4.198, 6.453, 10.255], [2.425, 11.736, 0.141], [13.133, 5.861, 4.882], [1.104, 1.569, 12.96], [11.334, 14.025, 13.408], [0.715, 11.182, 3.745], [9.382, 5.905, 13.457], [10.309, 10.351, 13.771], [7.132, 2.073, 7.434], [2.358, 5.78, 6.88]]}}, "structure_relaxed_by_dft": {"cubic_cell_side_angstrom": 14.05, "positions_angstrom": {"As": [[7.833, 4.146, 12.936], [12.062, 9.457, 4.965], [8.66, 8.355, 11.152], [0.958, 7.619, 5.414], [0.148, 12.537, 0.142], [12.058, 1.095, 7.657], [13.399, 8.748, 1.223], [2.701, 10.106, 3.22], [9.596, 14.027, 5.415], [9.035, 2.282, 6.129], [2.271, 0.678, 8.531], [10.202, 11.098, 4.286], [9.761, 3.607, 2.138], [2.099, 7.683, 3.146], [7.421, 13.151, 4.708], [3.638, 13.629, 3.953], [12.94, 0.016, 9.712], [1.443, 0.337, 3.084], [0.575, 1.443, 5.16], [8.211, 5.52, 2.573], [1.079, 12.744, 7.56], [2.845, 2.32, 2.324], [7.571, 6.331, 10.293], [0.449, 1.946, 9.678], [4.502, 7.212, 5.887], [4.967, 10.607, 12.123], [13.322, 13.601, 6.089], [4.301, 6.471, 3.533]], "Ge": [[7.717, 11.433, 7.369], [7.033, 7.451, 8.209], [12.957, 8.427, 9.625], [2.143, 6.758, 9.178], [6.766, 9.81, 10.645], [10.463, 12.155, 12.031], [9.417, 3.527, 11.116], [13.111, 11.139, 1.977], [2.155, 10.404, 12.19], [7.141, 14.033, 10.904], [8.201, 2.554, 3.778], [5.994, 12.256, 13.588], [12.343, 9.406, 13.176], [11.083, 8.954, 7.204], [4.88, 9.618, 2.024], [3.289, 1.008, 12.009], [10.552, 7.925, 3.652], [4.586, 8.716, 13.759], [5.97, 0.364, 6.265], [8.038, 7.94, 13.648], [3.076, 4.673, 11.365], [13.984, 4.33, 3.318], [11.496, 1.086, 11.406], [1.612, 3.306, 0.463], [3.009, 12.427, 6.033]], "Se": [[5.44, 9.168, 8.702], [13.548, 11.237, 12.173], [8.928, 9.519, 2.983], [12.746, 2.378, 3.948], [5.047, 0.504, 13.549], [11.713, 3.43, 11.766], [6.224, 11.597, 1.793], [12.141, 6.938, 7.962], [11.553, 7.238, 1.581], [6.143, 8.068, 3.41], [8.571, 2.407, 0.391], [3.444, 10.126, 5.532], [4.197, 2.719, 10.587], [1.226, 8.943, 9.218], [2.215, 4.005, 3.9], [13.724, 4.606, 0.967], [9.6, 5.934, 4.555], [7.999, 11.733, 9.847], [11.175, 12.426, 2.552], [6.438, 4.151, 3.529], [9.822, 12.831, 7.475], [0.926, 5.059, 10.317], [2.594, 13.342, 10.534], [2.296, 8.201, 13.371], [7.334, 0.543, 2.814], [13.461, 3.076, 7.819], [3.343, 4.734, 13.717], [8.642, 8.897, 6.996], [9.342, 1.228, 10.184], [4.82, 12.829, 7.636], [5.837, 6.752, 13.391], [12.473, 7.489, 11.736], [8.143, 13.187, 13.031], [6.251, 5.812, 6.667], [4.27, 1.57, 5.178], [11.811, 10.404, 8.983], [9.361, 5.059, 9.29], [4.206, 6.5, 10.324], [2.417, 11.785, 0.275], [13.274, 6.052, 4.818], [1.153, 1.576, 12.959], [11.377, 14.017, 13.469], [0.197, 11.195, 4.027], [9.43, 5.825, 13.493], [10.215, 10.303, 13.628], [7.074, 2.068, 7.487], [2.371, 6.008, 6.79]]}}, "run_times": ["melt and quench on a learned NEP in LAMMPS, and an anneal on PET-MAD-S 1.6, 6 runs (100 atoms): 1,030 to 1,345 s each on 4 vCPUs (AMD EPYC).", "r²SCAN+rVV10 relaxation in VASP, 6 runs (100 atoms): 413 to 2,375 s each on 16 vCPUs (AMD EPYC, Intel Xeon).", "r²SCAN response to a field in VASP, with no result: 105 s on 16 vCPUs (AMD EPYC).", "r²SCAN+rVV10 elastic constants in VASP, 6 runs (100 atoms): 961 to 1,652 s each on 16 vCPUs (AMD EPYC, Intel Xeon).", "HSE06 levels in VASP, 4 runs (100 atoms): 191 to 255 s each on 16 vCPUs (AMD EPYC, Intel Xeon).", "r²SCAN optical spectrum in VASP, 4 runs (100 atoms): 393 to 1,103 s each on 16 vCPUs (AMD EPYC).", "r²SCAN response to a field in VASP, 3 runs (100 atoms): 1,775 to 3,276 s each on 16 vCPUs (AMD EPYC).", "r²SCAN+rVV10 force constants in VASP, 3 runs (100 atoms): 617 to 735 s each on 16 vCPUs (AMD EPYC, Intel Xeon)."]}